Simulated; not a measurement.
{"formula": "Ag2SnTe2Se", "space_group": "Cmc2_1", "property": "electronic permittivity and Born charges", "method": {"name": "HSE06 perturbation theory, with the ions held, on the structure from r²SCAN+rVV10", "program": "dft", "known_error": "In our tests of HSE06 on 19 crystals without moments, the electronic permittivity was typically 2% from the measured one, and at worst 35% too low."}, "notes": ["The structure's stability wasn't tested in HSE06.", "The remaining notes are on the crystal's structure and ground state.", "The ground state's two gaps alone don't show whether spin–orbit coupling has inverted the bands.", "r²SCAN+rVV10 puts Cu's and Ag's filled d levels too high, so such a compound's gap is typically 0.6 to 1.1 eV too narrow, and can close."], "caution": "Some of these results are doubtful; see the notes after them.", "structure": {"cell": {"a": 13.449, "b": 7.629, "c": 7.246}, "sites": [["Ag", "8b", 0.1559, 0.1683, 0], ["Sn", "4a", 0, 0.3402, 0.494], ["Te", "8b", 0.1681, 0.1746, 0.379], ["Se", "4a", 0, 0.3385, 0.8631]], "relaxed_in": "r²SCAN+rVV10", "starting_structure": "a calculated one from the Alexandria database"}, "values": {"electronic_permittivity": null, "refractive_index": null, "principal_refractive_indices": null, "birefringence": null, "reflectance_below_the_gap": null, "electronic_polarisability_Å3_per_formula_unit": null, "electronic_permittivity_tensor": null, "born_charges_e": null}, "ground_state": {"method": "r²SCAN+rVV10", "program": "dft", "energy_above_hull_meV_per_atom": 58, "magnetic_order": "none"}, "notes_on_the_results": {"notes": ["The numbers that follow are only as calculated, and are too unsure to count as results. The response to a field didn't converge with the k-points of our usual mesh, and no finer one was run.", "Electronic permittivity ε∞, with the ions held: 8.86 along a, 9.04 along b and 9.35 along c, with a mean of 9.08. Well below the gap and above the vibrations, the mean gives a refractive index of 3.014, and the birefringence is 0.083.", "Born charges in e, as means over directions: Ag +1.15, Sn +2.93 (principal values +2.65, +2.79 and +3.36), Te −1.46 (principal values −1.82, −1.31 and −1.24), Se −2.32 (principal values −4.07, −1.54 and −1.36).", "Where the gap without exact exchange is narrow or closed, as it is here, HSE06's electronic permittivity can be far off.", "Spin–orbit coupling more than halves the gap in r²SCAN+rVV10, so these values, which leave it out, may be far off."]}, "run_times": {"this_property": ["HSE06 single point (12 atoms, 3×3×3 k-mesh): 18 s on 16 vCPUs (AMD EPYC).", "HSE06 DFPT permittivity and Born charges with their ground state (12 atoms, 3×3×3 k-mesh): 17 min on 32 vCPUs (Intel Xeon).", "Together these used 9.3 vCPU-hours."]}}